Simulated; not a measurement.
{"property": "how strain changes a point defect's energies", "host": "B20 CoSi", "formula": "CoSi", "defect": "Re on a site of Co", "symbol": "Re_Co", "method": "Plane-wave PAW DFT in our DFT code, in a supercell of 128 sites with 4×4×4 k-points, Methfessel–Paxton smearing of 0.2 eV and the defect's own symmetry, at 0 K and without vibrations, dispersion or spin–orbit coupling. It started on that site and was rattled and relaxed, and no other site was searched. PBEsol relaxed the atoms to 0.005 eV/Å without strain, and to 0.01 at each strain of the series. r²SCAN and RPBE each moved the atoms again, without strain. Each method has its own lattice and elastic constants, and its cutoff's middle is 390 eV in PBEsol, 570 eV in r²SCAN and 390 eV in RPBE. Each relaxed cell was searched for lower electronic states of that symmetry. A strained one starts from the unstrained structure and magnetic order, so another form may come lower under strain. Dipoles come from the stress less the perfect supercell's, averaged over the defect's own symmetry.", "known_error": "On about 4×4×4 k-points the main method (PBEsol, or RPBE in Fe, Co and Ni) missed 63 measured volumes of solutes and vacancies in elemental metals by just over 25% of their mean size on average, with every clear sign right, which narrowly fails a mark that was set beforehand. It was worst in iron and for both vacancies that were checked, whose contractions came out about twice the measured ones. No compound was checked. The series' departures from straight lines depend on the k-mesh, and are unsure.", "definitions": "Strain and stress are positive in tension. The conventional cell's a lies along x and its b in the plane of x and y, and tensors are listed as xx, yy, zz, yz, xz and xy. The elastic dipole is minus the formation energy's slope in the strain, with the atoms' chemical potentials fixed. The relaxation volume is that energy's slope in the pressure, where 1 Å³ is 6.24 meV/GPa. It's the crystal's change of volume at a fixed number of sites. An atom's listed neighbours are only its nearest, and may leave out bonds that are over about a tenth longer. Under biaxial strain the crystal is a film on the named plane with a free face, and under uniaxial stress a bar along the named direction with free sides, both by linear elasticity.", "notes": [], "host_crystal": {"space_group": "P2_13", "a_b_c_Å": {"PBEsol": [4.385, 4.385, 4.385], "r²SCAN": [4.382, 4.382, 4.382], "RPBE": [4.458, 4.458, 4.458]}, "volume_per_atom_Å3": {"PBEsol": 10.54, "r²SCAN": 10.52, "RPBE": 11.08}, "bulk_modulus_GPa": {"PBEsol": 241, "r²SCAN": 246, "RPBE": 208}, "elastic_constants_in_PBEsol_GPa": {"C11": 406, "C12": 159, "C44": 131}}, "structure_in_PBEsol": {"point_group_within_0.04_Å": "3", "in_words": "One Re has 7 Si at 2.35 to 2.50 Å, and lies on a site of Co, which in the perfect crystal has 7 neighbours at a mean 2.35 Å.", "nearest_atoms_Å": ["Re 0.00 0.00 0.00", "Si -1.35 -1.35 -1.35", "Si 0.11 0.94 -2.19", "Si 0.94 -2.19 0.11", "Si -2.19 0.11 0.94", "Si 2.32 0.08 0.92", "Si 0.08 0.92 2.32", "Si 0.92 2.32 0.08"]}, "change_in_the_cell's_moment_μB": {"PBEsol": 0.0, "r²SCAN": 2.5, "RPBE": 0.0}, "guest's_moment_μB": {"PBEsol": 0.0, "r²SCAN": 0.1, "RPBE": 0.0}, "Bader_charges_and_volumes_in_PBEsol": "Re -1.01 e and 16.3 Å³; the perfect host's Co -0.54 e and 11.1 Å³; the perfect host's Si +0.54 e and 10.0 Å³", "elastic_dipole_eV": {"PBEsol": [12.5, 12.5, 12.5, -0.2, -0.2, -0.2], "r²SCAN": [14.7, 14.7, 14.7, 0.4, 0.4, 0.4], "RPBE": [11.0, 11.0, 11.0, -0.3, -0.3, -0.3]}, "relaxation_volume_Å3": {"PBEsol": 8.3, "r²SCAN": 9.6, "RPBE": 8.5}, "slopes_of_the_formation_energy": {"meV_per_%_of_biaxial_strain": {"(0 0 1)": {"PBEsol": -152, "r²SCAN": -182, "RPBE": -133}}, "meV_per_%_of_strain_under_uniaxial_stress": {"[1 0 0]": {"PBEsol": -55, "r²SCAN": -66, "RPBE": -48}}}, "agreement_of_the_methods": "Each of the defect's volumes and slopes has 3 methods. Of the 3 that aren't close to zero, they agree on every sign, and their range is a median 27% of the largest size. A repeat with PBEsol in VASP gave no value of the relaxation volume of the defect. Its run didn't finish.", "series_in_PBEsol": {"hydrostatic_pressure": {"volume_change_%": [-1.5, 0.0, 1.5], "pressure_GPa": [3.76, 0.0, -3.48], "defect": {"change_in_formation_energy_meV": [192, 0, -182], "mean_distance_from_Re_to_its_7_nearest_Si_Å": [2.418, 2.429, 2.44]}}, "biaxial_strain_on_(0 0 1)": {"strain_%": [-2.0, -1.0, 0.0, 1.0, 2.0], "stress_GPa": [-9.63, -4.6, 0.0, 4.21, 8.05], "volume_change_per_unit_strain": 1.22, "defect": {"change_in_formation_energy_meV": [329, 158, 0, -146, -280], "mean_distance_from_Re_to_its_7_nearest_Si_Å": [2.411, 2.42, 2.429, 2.438, 2.447]}}, "uniaxial_stress_along_[1 0 0]": {"strain_%": [-1.0, 0.0, 1.0], "stress_GPa": [-3.31, 0.0, 3.02], "volume_change_per_unit_strain": 0.44, "defect": {"change_in_formation_energy_meV": [56, 0, -53], "mean_distance_from_Re_to_its_7_nearest_Si_Å": [2.426, 2.429, 2.432]}}}, "run_times": ["PBEsol relaxation, in our DFT code (128 atoms): 21 s on 32 vCPUs (AMD EPYC).", "PBEsol relaxation and search for lower states of the perfect supercell, in our DFT code (128 atoms): 75 s on 32 vCPUs (AMD EPYC).", "PBEsol relaxation and search for lower states, in our DFT code (128 atoms): 412 s on 32 vCPUs (Intel Xeon).", "PBEsol relaxations and searches for lower states under strain of the perfect supercell, in our DFT code, 3 runs (128 atoms): 165 to 366 s each on 32 vCPUs (AMD EPYC).", "PBEsol relaxations and searches for lower states under strain, in our DFT code, 3 runs (128 atoms): 645 to 1,319 s each on 32 vCPUs (AMD EPYC, Intel Xeon).", "r²SCAN relaxation and search for lower states of the perfect supercell, in our DFT code (128 atoms): 139 s on 32 vCPUs (AMD EPYC).", "r²SCAN relaxation and search for lower states, in our DFT code (128 atoms): 946 s on 32 vCPUs (AMD EPYC).", "RPBE relaxation and search for lower states of the perfect supercell, in our DFT code (128 atoms): 73 s on 32 vCPUs (AMD EPYC).", "RPBE relaxation and search for lower states, in our DFT code (128 atoms): 360 s on 32 vCPUs (Intel Xeon)."]}